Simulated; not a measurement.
{"material": "amorphous SiO₂/largely crystalline HfO₂ with an oxide layer of 75% Nd and 25% Dy", "family": "dipole layers between amorphous silica and largely crystalline hafnia", "design": {"dopant": "Dy", "codopant": "Nd", "share": 75}, "added_cations_1e14_per_cm2": {"Dy": 1.81, "Nd": 5.44}, "method": "Learned potentials made this structure. NEP89 quenched the two films, and PET-MAD relaxed them, and then, with every mass set to 25 u, melted the middle of the stack at 5000 K, held it at 3200 K for 4.5 ps, cooled it to 1400 K in 9 ps and then to 100 K, and relaxed it. r²SCAN in our DFT code at 500 eV (PAW, Γ point, dipole correction) then relaxed it for up to 12 steps, towards 0.12 eV/Å. Atoms tagged 0 stayed where the potentials put them, and those tagged 2 moved as one body. The undoped stacks' and crystalline oxides' values were calculated beforehand in our DFT code, with the same PAW files. A threshold shift is the vacuum step of a blank, which is the same stack with a layer of HfO₂, less this stack's. The learned potential is poor for open 4f shells, so it melted Y in place of Dy, and only the DFT relaxation tells the two apart. There Dy is trivalent, with its 4f electrons held in the core, so their levels are left out of the gap. The learned potential is poor for open 4f shells, so it melted La in place of Nd, and only the DFT relaxation tells the two apart. There Nd is trivalent, with its 4f electrons held in the core, so their levels are left out of the gap.", "check_against_measurements": "This method missed its check: for six elements, differences between mean shifts were 0.32 V off, where 0.25 was allowed and predicting no change gives 0.44. That supports a large change's direction, and not its size. The other quantities are unchecked. Measured with Dy alone, in other stacks: about −0.25 V from a 1 nm cap, of which an unknown share reached the interface (Van Elshocht et al., Journal of Vacuum Science and Technology B 27, 209, 2009). No measured shift was compared for Nd.", "limits": "There is no silicon channel, gate metal or fixed charge, and the layer was put at the interface by hand. The potentials have no explicit long-range electrostatics. PET-MAD's energies favour large dipoles more than r²SCAN's do, so it probably exaggerates differences between layers. The slab's free faces can set its gap. The melt's height is fixed by an assumed volume for each oxide, which the added thickness mostly repeats.", "note": "This is one small glass. Its step scatters from glass to glass by 0.6 to 1.2 V, depending on the layer, so only the mean of many is a prediction. A state's shares are as our DFT code divides it among the atoms, and another division would give other shares.", "caution": "Some of these results are doubtful; see the notes after them.", "zero_of_the_shifts": "The blank only adds HfO₂ to HfO₂, which should shift nothing, yet its vacuum step lies 0.26 ± 0.05 V from that of the stack with no layer, for an unknown cause. So the zero of these shifts is unsure by about that much, and those from the blank were mostly more negative than the measured ones.", "threshold_shift_of_all_cells_V": {"mean": -0.584, "standard_error": 0.072, "cells": 128, "mean_from_the_stack_with_no_layer": -0.319}, "r2SCAN": {"vacuum_step_hafnia_less_silica_eV": 0.023, "slab_gap_eV": 3.683, "highest_filled_state_shares": {"Si": 0.0, "O": 0.93, "Hf": 0.01, "Nd": 0.03, "Dy": 0.03}, "lowest_empty_state_shares": {"Si": 0.08, "O": 0.6, "Hf": 0.12, "Nd": 0.14, "Dy": 0.06}, "threshold_shift_V": -1.415, "largest_force_left_eV_per_angstrom": 0.092, "dopants": {"Dy": {"effective_coordination_number": 4.24, "oxygen_bond_angstrom": 2.168, "share_of_its_oxygens_on_Si": 0.44, "share_of_its_oxygens_on_Hf": 0.44}, "Nd": {"effective_coordination_number": 4.66, "oxygen_bond_angstrom": 2.34, "share_of_its_oxygens_on_Si": 0.2, "share_of_its_oxygens_on_Hf": 0.68}}, "Si_O_Si_bridges": 43, "oxygens_on_one_Si": 10, "O_O_bonds": 0}, "structure_from_the_learned_potentials": {"cell_angstrom": [10.5, 10.5, 29.0], "elements": "Si O O O O O O O O O Si Si O Si O O O O O Si O O Si Si Si O O Si O O O O O Si Si Si Si O O O Si O Si O O Si O Si O O O O O O O Si Si O O Si O Si Si O O Si O O O O O Si Hf Hf O Hf Hf O O O Hf O Hf O O O O O O O O O O O Hf Hf O O O O O O O O O O O Hf O O O Hf O Hf Hf O Hf O O Hf O Hf Hf O O Hf O O Hf O O Hf Hf O Hf O O O Hf O Hf O O Hf O O O O Nd O O O O Dy Nd O Nd O Nd O O Nd Nd Dy", "tags": "01001000000011111010000110011010001111010101011010101011001001100001111011121212221222222221112211222112122112121211121212221112211121211112122111111111111111111111", "positions_angstrom": [[1.001, 0.464, 6.076], [1.138, 9.194, 9.564], [0.733, 9.462, 5.45], [10.414, 1.648, 5.735], [10.415, 6.438, 16.622], [9.079, 9.995, 8.413], [3.467, 5.588, 7.288], [7.79, 6.24, 5.088], [2.524, 7.428, 5.463], [0.857, 7.606, 7.401], [3.625, 1.691, 6.54], [9.263, 5.832, 5.671], [10.37, 0.893, 10.103], [2.074, 3.853, 16.341], [6.091, 2.241, 12.278], [7.662, 4.135, 12.056], [7.964, 6.657, 11.218], [1.061, 4.887, 7.638], [3.358, 4.925, 16.428], [0.24, 6.236, 8.031], [2.949, 3.075, 7.026], [9.174, 3.035, 7.768], [0.988, 7.881, 5.799], [8.41, 5.132, 11.009], [2.512, 3.721, 10.954], [4.939, 6.402, 5.14], [7.831, 2.153, 5.71], [0.909, 1.244, 11.285], [0.403, 6.456, 9.66], [4.55, 7.909, 7.22], [4.848, 1.341, 10.274], [6.599, 3.22, 7.768], [0.977, 0.293, 7.682], [2.572, 4.368, 7.901], [7.581, 2.474, 11.723], [0.099, 10.3, 8.928], [0.634, 5.993, 11.224], [7.486, 9.065, 10.277], [10.41, 6.859, 5.078], [2.674, 8.454, 11.519], [3.802, 6.824, 6.255], [7.777, 2.419, 10.081], [9.294, 2.764, 6.144], [8.079, 4.831, 9.45], [5.089, 1.95, 5.872], [6.793, 7.703, 10.811], [2.916, 3.951, 9.41], [7.906, 3.385, 8.745], [1.197, 2.83, 11.179], [3.947, 0.714, 7.773], [6.166, 3.01, 15.361], [9.305, 6.053, 7.295], [2.341, 0.5, 10.917], [6.349, 5.993, 7.25], [2.155, 5.277, 11.398], [4.639, 1.724, 11.853], [7.565, 9.588, 8.744], [6.233, 4.165, 5.313], [0.553, 6.838, 12.58], [6.339, 5.727, 5.643], [6.504, 0.295, 8.518], [4.89, 0.343, 9.02], [2.574, 9.488, 10.297], [2.498, 0.951, 5.628], [7.126, 8.416, 7.725], [6.422, 2.822, 6.181], [9.533, 4.225, 5.418], [9.961, 4.879, 11.376], [5.808, 7.128, 9.592], [4.239, 0.611, 12.953], [4.044, 9.511, 9.559], [5.906, 7.376, 7.955], [1.86, 3.06, 19.817], [10.205, 5.321, 18.594], [1.882, 9.535, 18.055], [8.817, 7.11, 23.493], [3.576, 5.79, 18.44], [1.813, 8.365, 21.909], [3.511, 9.508, 20.264], [1.816, 0.39, 22.103], [3.566, 9.777, 22.392], [5.316, 8.365, 21.911], [4.018, 6.73, 15.336], [0.069, 5.961, 23.916], [3.566, 3.154, 23.864], [8.816, 5.638, 22.107], [0.066, 8.4, 23.865], [5.314, 3.114, 21.907], [7.062, 3.153, 23.863], [7.065, 8.403, 23.868], [3.567, 0.714, 23.917], [8.176, 9.111, 15.025], [3.448, 4.598, 20.189], [8.834, 0.443, 18.794], [3.566, 4.526, 22.392], [0.066, 9.775, 22.395], [0.886, 9.626, 15.416], [5.229, 10.314, 16.469], [0.067, 3.152, 23.862], [7.065, 0.713, 23.922], [1.816, 3.115, 21.907], [5.278, 4.479, 18.199], [0.397, 4.542, 20.274], [3.567, 5.963, 23.92], [1.508, 4.108, 17.915], [8.815, 8.365, 21.911], [5.318, 0.389, 22.103], [1.823, 8.597, 19.828], [8.845, 6.315, 14.585], [5.315, 5.64, 22.104], [9.809, 8.698, 17.498], [7.066, 9.776, 22.397], [3.62, 2.175, 19.202], [1.818, 7.11, 23.491], [5.292, 3.246, 19.825], [9.046, 3.702, 18.472], [8.669, 2.223, 19.697], [8.815, 0.389, 22.108], [3.365, 7.464, 17.151], [5.317, 1.861, 23.491], [5.954, 7.245, 15.519], [8.816, 1.861, 23.492], [5.316, 7.111, 23.493], [7.064, 5.964, 23.917], [7.068, 9.564, 20.264], [8.421, 7.548, 16.341], [6.937, 4.53, 20.258], [0.067, 0.713, 23.918], [1.817, 1.862, 23.49], [7.632, 5.685, 16.925], [5.102, 6.882, 19.088], [1.262, 8.109, 16.77], [7.065, 4.526, 22.392], [0.073, 9.402, 20.266], [0.067, 4.526, 22.392], [8.876, 6.618, 19.323], [6.645, 1.961, 19.245], [3.976, 8.223, 13.959], [8.737, 8.938, 19.409], [1.819, 5.64, 22.1], [0.289, 6.002, 14.512], [3.562, 8.404, 23.862], [8.815, 3.115, 21.908], [6.909, 5.948, 18.737], [1.866, 7.134, 14.999], [5.895, 7.934, 12.098], [2.513, 2.316, 16.254], [0.598, 0.661, 12.742], [5.298, 9.312, 18.77], [1.622, 6.79, 18.899], [8.518, 1.544, 12.581], [1.054, 4.297, 15.16], [4.511, 5.536, 13.783], [4.029, 6.86, 12.174], [2.343, 9.809, 13.598], [3.701, 3.088, 11.812], [5.966, 9.45, 14.491], [7.283, 8.096, 18.018], [4.856, 2.069, 16.748], [0.317, 1.889, 19.611], [9.631, 1.568, 15.771], [6.814, 4.882, 14.623], [0.306, 0.786, 17.387], [9.416, 0.356, 14.204]]}, "structure_after_r2SCAN": {"cell_angstrom": [10.5, 10.5, 29.0], "elements": "Si O O O O O O O O O Si Si O Si O O O O O Si O O Si Si Si O O Si O O O O O Si Si Si Si O O O Si O Si O O Si O Si O O O O O O O Si Si O O Si O Si Si O O Si O O O O O Si Hf Hf O Hf Hf O O O Hf O Hf O O O O O O O O O O O Hf Hf O O O O O O O O O O O Hf O O O Hf O Hf Hf O Hf O O Hf O Hf Hf O O Hf O O Hf O O Hf Hf O Hf O O O Hf O Hf O O Hf O O O O Nd O O O O Dy Nd O Nd O Nd O O Nd Nd Dy", "tags": "01001000000011111010000110011010001111010101011010101011001001100001111011121212221222222221112211222112122112121211121212221112211121211112122111111111111111111111", "positions_angstrom": [[1.001, 0.464, 6.076], [1.09, 9.212, 9.546], [0.733, 9.462, 5.45], [10.414, 1.648, 5.735], [10.314, 7.184, 16.525], [9.079, 9.995, 8.413], [3.467, 5.588, 7.288], [7.79, 6.24, 5.088], [2.524, 7.428, 5.463], [0.857, 7.606, 7.401], [3.625, 1.691, 6.54], [9.263, 5.832, 5.671], [10.348, 0.986, 10.021], [1.82, 4.52, 16.294], [6.141, 2.113, 12.31], [7.427, 4.337, 11.908], [8.123, 6.774, 11.04], [1.061, 4.887, 7.638], [3.058, 5.627, 16.409], [0.24, 6.236, 8.031], [2.949, 3.075, 7.026], [9.174, 3.035, 7.768], [0.988, 7.881, 5.799], [8.397, 5.203, 10.932], [2.549, 3.834, 10.95], [4.939, 6.402, 5.14], [7.831, 2.153, 5.71], [0.885, 1.356, 11.196], [0.377, 6.452, 9.64], [4.55, 7.909, 7.22], [4.812, 1.379, 10.276], [6.599, 3.22, 7.768], [0.977, 0.293, 7.682], [2.572, 4.368, 7.901], [7.537, 2.666, 11.714], [0.078, 10.33, 8.921], [0.58, 6.023, 11.212], [7.454, 9.144, 10.287], [10.41, 6.859, 5.078], [2.602, 8.494, 11.461], [3.802, 6.824, 6.255], [7.699, 2.467, 10.076], [9.294, 2.764, 6.144], [8.121, 4.853, 9.375], [5.089, 1.95, 5.872], [6.854, 7.734, 10.796], [2.981, 4.052, 9.41], [7.906, 3.385, 8.745], [1.246, 2.919, 11.07], [3.947, 0.714, 7.773], [6.011, 3.698, 15.39], [9.305, 6.053, 7.295], [2.293, 0.541, 10.85], [6.349, 5.993, 7.25], [2.117, 5.359, 11.413], [4.626, 1.808, 11.852], [7.565, 9.588, 8.744], [6.233, 4.165, 5.313], [0.433, 7.024, 12.436], [6.339, 5.727, 5.643], [6.504, 0.295, 8.518], [4.892, 0.367, 9.032], [2.536, 9.529, 10.25], [2.498, 0.951, 5.628], [7.126, 8.416, 7.725], [6.422, 2.822, 6.181], [9.533, 4.225, 5.418], [9.916, 4.896, 11.394], [5.823, 7.158, 9.596], [4.09, 0.778, 12.97], [4.036, 9.534, 9.56], [5.906, 7.376, 7.955], [1.617, 3.935, 19.666], [9.845, 6.025, 18.389], [1.758, 10.315, 17.858], [8.616, 8.044, 23.323], [3.372, 6.68, 18.333], [1.612, 9.299, 21.738], [3.308, 10.449, 20.096], [1.615, 1.324, 21.933], [3.365, 10.711, 22.222], [5.114, 9.299, 21.74], [3.873, 7.238, 15.222], [-0.132, 6.895, 23.746], [3.364, 4.088, 23.693], [8.615, 6.572, 21.936], [-0.135, 9.334, 23.695], [5.113, 4.048, 21.737], [6.861, 4.087, 23.692], [6.864, 9.337, 23.698], [3.366, 1.648, 23.747], [7.946, 9.795, 14.952], [3.25, 5.5, 20.033], [8.64, 1.215, 18.625], [3.365, 5.46, 22.222], [-0.135, 10.709, 22.224], [0.738, 10.216, 15.246], [5.057, 11.046, 16.497], [-0.135, 4.086, 23.691], [6.864, 1.647, 23.751], [1.615, 4.049, 21.737], [5.125, 5.423, 18.023], [0.16, 5.422, 20.092], [3.366, 6.897, 23.749], [1.124, 4.838, 17.777], [8.614, 9.299, 21.74], [5.117, 1.323, 21.932], [1.657, 9.477, 19.675], [8.71, 7.023, 14.512], [5.114, 6.574, 21.933], [9.68, 9.48, 17.392], [6.864, 10.71, 22.226], [3.43, 3.139, 19.021], [1.616, 8.044, 23.32], [5.101, 4.171, 19.667], [8.784, 4.379, 18.366], [8.456, 2.921, 19.592], [8.614, 1.323, 21.937], [3.214, 8.235, 16.895], [5.115, 2.795, 23.32], [5.778, 7.744, 15.561], [8.615, 2.795, 23.322], [5.114, 8.045, 23.322], [6.863, 6.898, 23.746], [6.907, 10.443, 20.109], [8.343, 8.311, 16.281], [6.698, 5.497, 20.106], [-0.135, 1.647, 23.747], [1.616, 2.796, 23.32], [7.678, 6.41, 16.921], [4.856, 7.812, 18.977], [1.168, 8.815, 16.65], [6.863, 5.46, 22.222], [-0.104, 10.282, 20.076], [-0.134, 5.46, 22.221], [8.683, 7.466, 19.194], [6.402, 2.812, 19.132], [4.008, 8.589, 13.752], [8.566, 9.702, 19.31], [1.618, 6.574, 21.93], [0.127, 6.619, 14.439], [3.361, 9.338, 23.692], [8.614, 4.049, 21.738], [6.658, 6.848, 18.591], [1.722, 7.813, 14.78], [6.023, 7.854, 12.127], [2.329, 3.009, 16.273], [0.543, 0.832, 12.649], [5.143, 10.133, 18.726], [1.53, 7.673, 18.747], [8.697, 2.03, 12.535], [0.846, 4.914, 15.057], [4.453, 5.903, 13.84], [4.077, 7.033, 12.098], [2.16, 9.896, 13.43], [3.775, 3.228, 11.786], [5.71, 10.023, 14.62], [7.096, 8.902, 17.865], [4.634, 2.778, 16.73], [0.135, 2.685, 19.492], [9.6, 2.236, 15.682], [6.735, 5.6, 14.754], [0.144, 1.471, 17.386], [9.418, 0.875, 14.224]]}, "notes_on_the_results": {"known_limit": "Where our DFT code holds a lanthanide's 4f shell in the core, it uses pslibrary's PAW files with an added f projector. That projector was set by agreement with VASP, so a repeat in VASP isn't wholly independent. "}, "run_times": ["melt and quench of 2 cells with the learned potential PET-MAD, 64 runs (164 atoms): 2,217 to 6,336 s each on 4 vCPUs (AMD EPYC, Intel Xeon).", "r²SCAN relaxation in our DFT code, 128 runs (164 atoms): 153 to 1,060 s each on 16 vCPUs (AMD EPYC, Intel Xeon).", "HSE06 single point in our DFT code, 4 runs (164 atoms): 430 to 1,171 s each on 16 vCPUs (AMD EPYC, Intel Xeon)."]}